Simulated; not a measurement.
{"formula": "BaCrF5", "space_group": "P2_12_12_1", "property": "refractive index and optical absorption", "method": {"name": "r²SCAN+U by independent particles, moved to HSE06's gap, without excitons, local fields, phonons or spin–orbit coupling", "program": "dft", "known_error": "We have no test on magnets, and in our tests on 54 other crystals with direct gaps over 1.2 eV, it missed the refractive index measured below the gap by 3% on average."}, "notes": ["In a magnet one shift for all transitions is crude, and those within an ion's own shell, which colour many such crystals, are missing.", "The onsets share the error of HSE06's gap. In our tests on 44 magnetic insulators of 3d metals, HSE06 missed the measured gap, mostly an edge of absorption, by 0.7 eV on average, and was usually too wide.", "Coordinates of k are in the reciprocal axes of the conventional cell.", "The remaining notes are on the crystal's structure and ground state.", "In our tests on five chlorides and bromides, the gap in r²SCAN with a U was up to 1.5 eV too narrow. We have tested no fluoride, whose gap may be several eV too narrow.", "r²SCAN+U can choose the wrong magnetic order, or give one to a crystal that really has none."], "caution": "Some of these results are doubtful; see the notes after them.", "values": {"refractive_index_at_long_wavelengths": 1.56, "electronic_permittivity": 2.44, "refractive_index_at_589_nm": 1.57, "refractive_index_at_589_nm_by_polarisation": {"along a": 1.56, "along b": 1.58, "along c": 1.58}, "birefringence_at_long_wavelengths": 0.019, "birefringence_at_589_nm": 0.019, "abbe_number": 77, "onset_of_direct_absorption_at_1_per_μm_eV": 6.8, "onset_above_band_gap_eV": 0.96, "onset_of_direct_absorption_at_10_per_μm_eV": 8.29, "direct_absorption_at_589_nm_per_μm": 0, "efficiency_of_an_ideal_solar_cell_0.5_μm_thick_by_direct_absorption_percent": 0.0}, "structure": {"cell": {"a": 4.911, "b": 5.71, "c": 13.941}, "sites": [["Ba", "4a", 0.2284, 0.1592, 0.1583], ["Cr", "4a", 0.1727, 0.1459, 0.4156], ["F", "4a", 0.0139, 0.8702, 0.0021], ["F", "4a", 0.0236, 0.8954, 0.4862], ["F", "4a", 0.1282, 0.6506, 0.1684], ["F", "4a", 0.174, 0.0743, 0.8297], ["F", "4a", 0.1937, 0.6019, 0.8393]], "relaxed_in": "r²SCAN+U (U = 1 eV on Cr)", "starting_structure": "a calculated one from the Materials Project"}, "ground_state": {"method": "r²SCAN+U", "program": "dft", "energy_above_hull_meV_per_atom": 0, "magnetic_order": "antiferromagnetic"}, "notes_on_the_results": {"notes": ["Every transition is moved up by 1.78 eV, which makes the least direct gap 5.84 eV, as in HSE06. That is also its band gap.", "The transition across r²SCAN+U's least direct gap, at a point near k = (0.14, 0.5, 0), is forbidden or nearly so: its Kane energy 2|p|²/m is under 0.01 eV. No transition at that point up to 3.0 eV higher has a mean Kane energy of 1 eV.", "Direct absorption that is under 1 per μm, but can still matter in a thick piece, begins at the least direct gap of 5.84 eV.", "Some polarisation reaches 1 per μm at 5.90 eV, but from 5.95 to 6.77 eV none does, and only at 6.82 eV do they all. By axis, it is first reached at 5.90 eV along a, 6.82 eV along b and 6.80 eV along c. In between, the strongest absorption falls back to 0.00 per μm, at 6.60 eV.", "Up to 13 eV, the mean ε₂, smoothed, has peaks of 0.19 at 7.0 eV and 2.5 at 10.2 eV.", "A weaker band lies below the main absorption, and the onset at 1 per μm may be either's."]}, "run_times": {"this_property": ["HSE06 single point with band energies (28 atoms, 18 k-points, bands at 4 k-points, spin-polarised): 1.8 min on 16 vCPUs (AMD EPYC).", "r²SCAN+U single point with independent-particle optics, 2 runs (28 atoms, 100 k-points, spin-polarised): 1.7 min (1 k-point for the optics, 89 empty bands) and 37 min (124 empty bands) on 16 vCPUs (AMD EPYC).", "Together these used 11 vCPU-hours."]}}